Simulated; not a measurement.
{"material": "amorphous SiO₂/largely crystalline HfO₂ with an oxide layer of 50% C and 50% Dy", "family": "dipole layers between amorphous silica and largely crystalline hafnia", "design": {"dopant": "Dy", "codopant": "C", "share": 50}, "added_cations_1e14_per_cm2": {"C": 3.63, "Dy": 3.63}, "method": "Learned potentials made this structure. NEP89 quenched the two films, and PET-MAD relaxed them, and then, with every mass set to 25 u, melted the middle of the stack at 5000 K, held it at 3200 K for 4.5 ps, cooled it to 1400 K in 9 ps and then to 100 K, and relaxed it. r²SCAN in our DFT code at 500 eV (PAW, Γ point, dipole correction) then relaxed it for up to 12 steps, towards 0.12 eV/Å. Atoms tagged 0 stayed where the potentials put them, and those tagged 2 moved as one body. The undoped stacks' and crystalline oxides' values were calculated beforehand in our DFT code, with the same PAW files. A threshold shift is the vacuum step of a blank, which is the same stack with a layer of HfO₂, less this stack's. The learned potential is poor for open 4f shells, so it melted Y in place of Dy, and only the DFT relaxation tells the two apart. There Dy is trivalent, with its 4f electrons held in the core, so their levels are left out of the gap. In trials with C alone, no chain of bonds joined the silica to the hafnia in 12 of 16 cells. The shift of such a cell is that of two separate faces with the oxide between them, and not of a bonded gate stack. About half of the carbon was free CO₂.", "check_against_measurements": "This method missed its check: for six elements, differences between mean shifts were 0.32 V off, where 0.25 was allowed and predicting no change gives 0.44. That supports a large change's direction, and not its size. The other quantities are unchecked. No measured shift was compared for C. Measured with Dy alone, in other stacks: about −0.25 V from a 1 nm cap, of which an unknown share reached the interface (Van Elshocht et al., Journal of Vacuum Science and Technology B 27, 209, 2009).", "limits": "There is no silicon channel, gate metal or fixed charge, and the layer was put at the interface by hand. The potentials have no explicit long-range electrostatics. PET-MAD's energies favour large dipoles more than r²SCAN's do, so it probably exaggerates differences between layers. The slab's free faces can set its gap. The melt's height is fixed by an assumed volume for each oxide, which the added thickness mostly repeats.", "note": "This is one small glass. Its step scatters from glass to glass by 0.6 to 1.2 V, depending on the layer, so only the mean of many is a prediction. A state's shares are as our DFT code divides it among the atoms, and another division would give other shares.", "caution": "Some of these results are doubtful; see the notes after them.", "zero_of_the_shifts": "The blank only adds HfO₂ to HfO₂, which should shift nothing, yet its vacuum step lies 0.26 ± 0.05 V from that of the stack with no layer, for an unknown cause. So the zero of these shifts is unsure by about that much, and those from the blank were mostly more negative than the measured ones.", "threshold_shift_of_all_cells_V": {"mean": -0.302, "standard_error": 0.087, "cells": 124, "mean_from_the_stack_with_no_layer": -0.033}, "r2SCAN": {"vacuum_step_hafnia_less_silica_eV": -2.186, "slab_gap_eV": 3.964, "highest_filled_state_shares": {"O": 0.95, "Si": 0.04, "Hf": 0.0, "Dy": 0.02, "C": 0.0}, "lowest_empty_state_shares": {"O": 0.47, "Si": 0.0, "Hf": 0.53, "Dy": 0.0, "C": 0.0}, "threshold_shift_V": 1.095, "largest_force_left_eV_per_angstrom": 0.281, "dopants": {"C": {"effective_coordination_number": 2.97, "oxygen_bond_angstrom": 1.282, "share_of_its_oxygens_on_Si": 0.0, "share_of_its_oxygens_on_Hf": 0.75}, "Dy": {"effective_coordination_number": 5.51, "oxygen_bond_angstrom": 2.283, "share_of_its_oxygens_on_Si": 0.17, "share_of_its_oxygens_on_Hf": 0.71}}, "Si_O_Si_bridges": 46, "oxygens_on_one_Si": 4, "O_O_bonds": 0}, "structure_from_the_learned_potentials": {"cell_angstrom": [10.5, 10.5, 30.0], "elements": "O O O Si O O Si Si O O O O O O Si O O Si Si O O O Si O O Si Si Si Si O O O Si Si O O O O O O O O O Si O Si O O O O O O Si Si Si O Si O Si O Si O O Si O Si Si O O O O O O O Hf Hf O O O Hf O O O Hf O Hf Hf O O O O Hf O Hf O O Hf O Hf O Hf O O Hf O Hf O O O O O O Hf O O O O Hf Hf Hf O O O O O Hf O Hf O O O Hf Hf Hf O O Hf O Hf O O O O O O O O O Dy O O O O C O O O O C Dy O Dy C C O Dy", "tags": "0101010001001100011110011111000000101000011100110011001110000000111100112121111221111222211111112111122221221222211122112221111212112112212211211111111111111111111111", "positions_angstrom": [[1.491, 1.993, 8.858], [2.082, 4.178, 10.202], [9.067, 2.102, 5.352], [5.231, 0.362, 13.599], [9.126, 8.83, 7.509], [2.47, 5.811, 12.179], [10.117, 4.784, 8.233], [3.852, 3.66, 6.521], [1.049, 8.034, 7.576], [4.937, 8.308, 10.455], [8.272, 7.332, 5.509], [5.706, 0.946, 8.079], [7.405, 2.185, 9.729], [0.368, 10.094, 9.177], [5.2, 6.271, 7.135], [8.322, 10.027, 5.314], [3.523, 3.583, 8.081], [0.747, 0.987, 9.895], [1.872, 4.368, 11.796], [0.31, 4.428, 12.213], [9.859, 7.782, 9.735], [2.605, 4.09, 5.608], [10.39, 8.672, 8.512], [1.709, 0.806, 11.222], [8.93, 6.285, 11.67], [8.496, 2.218, 10.926], [7.592, 10.133, 11.533], [9.507, 4.822, 11.351], [1.323, 4.971, 5.983], [8.034, 4.657, 5.706], [4.728, 7.453, 6.129], [4.507, 6.543, 8.583], [7.152, 0.854, 8.83], [3.943, 8.838, 6.425], [2.474, 7.568, 10.129], [4.949, 4.838, 6.431], [9.956, 4.772, 9.8], [9.481, 3.463, 7.529], [6.614, 1.457, 5.633], [8.233, 0.871, 7.611], [0.058, 4.29, 5.243], [7.292, 10.148, 9.923], [2.522, 3.053, 12.522], [3.893, 7.884, 9.318], [1.112, 4.947, 7.611], [1.286, 8.006, 5.964], [9.945, 1.82, 10.351], [3.703, 2.174, 10.327], [4.82, 10.1, 5.998], [6.773, 6.34, 7.396], [8.412, 3.67, 11.611], [0.562, 7.752, 12.023], [9.26, 3.594, 5.912], [5.319, 1.043, 6.488], [2.716, 2.988, 9.304], [4.771, 9.55, 14.414], [3.005, 1.689, 11.721], [9.29, 6.03, 7.594], [9.034, 8.709, 5.885], [0.013, 8.662, 5.235], [8.076, 6.075, 6.512], [2.578, 8.879, 5.575], [1.52, 6.485, 5.486], [8.101, 0.973, 5.988], [6.263, 10.035, 12.502], [2.134, 7.384, 11.733], [9.606, 7.716, 11.324], [3.052, 8.205, 12.717], [3.565, 8.89, 8.004], [4.25, 2.17, 6.092], [4.027, 0.896, 12.651], [8.182, 1.057, 12.013], [6.856, 5.321, 24.058], [9.894, 1.03, 19.038], [4.144, 5.558, 24.158], [5.678, 2.135, 16.413], [2.299, 1.102, 20.64], [3.99, 3.316, 15.794], [8.084, 9.771, 16.823], [4.26, 1.656, 24.198], [8.168, 0.207, 24.2], [2.136, 2.439, 18.444], [5.345, 5.801, 14.974], [9.414, 5.981, 20.359], [6.089, 4.188, 17.288], [6.925, 7.249, 23.372], [1.362, 3.514, 22.589], [5.222, 7.271, 24.591], [10.442, 3.439, 24.177], [1.972, 9.841, 18.396], [4.475, 9.485, 18.844], [2.164, 2.523, 16.475], [0.812, 6.734, 20.839], [3.34, 0.684, 19.003], [8.348, 1.033, 21.774], [0.931, 6.995, 18.182], [9.518, 9.029, 23.993], [3.326, 9.362, 21.994], [4.666, 8.419, 20.475], [9.436, 8.108, 19.765], [9.03, 9.989, 20.463], [7.984, 8.007, 24.765], [8.271, 6.131, 22.227], [9.134, 5.058, 23.752], [5.651, 1.905, 22.765], [0.698, 2.41, 19.859], [2.674, 2.065, 23.116], [4.854, 5.345, 22.343], [10.38, 4.975, 22.159], [2.29, 4.971, 23.595], [2.939, 10.448, 24.357], [8.443, 8.962, 22.283], [6.346, 3.827, 22.61], [4.245, 5.234, 18.646], [5.959, 6.995, 20.069], [2.963, 7.493, 20.014], [10.217, 6.718, 24.238], [4.133, 8.885, 23.827], [9.247, 1.053, 17.117], [4.277, 5.16, 16.593], [4.591, 3.606, 24.672], [5.452, 10.466, 24.318], [7.979, 3.245, 23.656], [6.056, 10.422, 20.673], [6.746, 3.988, 20.711], [1.17, 8.461, 19.592], [8.154, 5.579, 18.748], [9.345, 1.75, 23.534], [1.632, 8.851, 15.71], [0.166, 0.301, 24.145], [10.374, 4.282, 19.494], [6.214, 5.196, 19.258], [6.788, 0.065, 22.692], [1.301, 6.678, 16.312], [10.198, 5.745, 15.892], [2.837, 7.299, 24.053], [1.647, 0.169, 22.624], [7.784, 2.303, 16.66], [1.254, 6.776, 22.846], [5.758, 8.72, 22.424], [0.432, 9.924, 20.882], [0.225, 1.923, 21.928], [0.796, 8.745, 22.961], [2.045, 3.817, 20.787], [7.503, 0.486, 19.133], [5.491, 1.474, 19.157], [6.307, 8.395, 16.732], [8.575, 8.88, 11.823], [4.052, 9.162, 16.471], [10.392, 10.196, 16.014], [5.822, 1.551, 14.504], [6.0, 0.056, 16.752], [3.823, 1.206, 17.046], [6.834, 9.54, 16.771], [2.157, 4.763, 16.847], [6.636, 6.574, 13.388], [1.894, 0.554, 15.52], [3.405, 7.014, 16.396], [6.53, 5.869, 14.434], [8.618, 4.537, 16.704], [7.508, 5.25, 14.96], [2.183, 5.38, 19.286], [1.125, 10.046, 15.742], [6.349, 0.664, 19.617], [0.076, 2.495, 16.591], [5.116, 8.017, 12.585]]}, "structure_after_r2SCAN": {"cell_angstrom": [10.5, 10.5, 30.0], "elements": "O O O Si O O Si Si O O O O O O Si O O Si Si O O O Si O O Si Si Si Si O O O Si Si O O O O O O O O O Si O Si O O O O O O Si Si Si O Si O Si O Si O O Si O Si Si O O O O O O O Hf Hf O O O Hf O O O Hf O Hf Hf O O O O Hf O Hf O O Hf O Hf O Hf O O Hf O Hf O O O O O O Hf O O O O Hf Hf Hf O O O O O Hf O Hf O O O Hf Hf Hf O O Hf O Hf O O O O O O O O O Dy O O O O C O O O O C Dy O Dy C C O Dy", "tags": "0101010001001100011110011111000000101000011100110011001110000000111100112121111221111222211111112111122221221222211122112221111212112112212211211111111111111111111111", "positions_angstrom": [[1.491, 1.993, 8.858], [2.1, 4.161, 10.217], [9.067, 2.102, 5.352], [5.278, 0.302, 13.365], [9.126, 8.83, 7.509], [2.415, 5.754, 12.225], [10.117, 4.784, 8.233], [3.852, 3.66, 6.521], [1.049, 8.034, 7.576], [4.928, 8.353, 10.412], [8.272, 7.332, 5.509], [5.706, 0.946, 8.079], [7.338, 2.166, 9.765], [0.345, 10.096, 9.174], [5.2, 6.271, 7.135], [8.322, 10.027, 5.314], [3.523, 3.583, 8.081], [0.707, 1.0, 9.866], [1.862, 4.305, 11.803], [0.301, 4.299, 12.215], [9.91, 7.754, 9.736], [2.605, 4.09, 5.608], [10.39, 8.672, 8.512], [1.641, 0.813, 11.208], [9.048, 6.263, 11.711], [8.477, 2.211, 10.914], [7.681, 10.094, 11.454], [9.521, 4.78, 11.354], [1.323, 4.971, 5.983], [8.034, 4.657, 5.706], [4.728, 7.453, 6.129], [4.507, 6.543, 8.583], [7.152, 0.854, 8.83], [3.943, 8.838, 6.425], [2.493, 7.505, 10.127], [4.949, 4.838, 6.431], [9.972, 4.758, 9.805], [9.481, 3.463, 7.529], [6.614, 1.457, 5.633], [8.233, 0.871, 7.611], [0.058, 4.29, 5.243], [7.407, 10.112, 9.851], [2.531, 2.994, 12.535], [3.888, 7.88, 9.299], [1.112, 4.947, 7.611], [1.286, 8.006, 5.964], [9.904, 1.851, 10.272], [3.688, 2.146, 10.303], [4.82, 10.1, 5.998], [6.773, 6.34, 7.396], [8.393, 3.658, 11.601], [0.628, 7.776, 12.034], [9.26, 3.594, 5.912], [5.319, 1.043, 6.488], [2.714, 2.981, 9.292], [4.877, 9.492, 14.194], [2.973, 1.643, 11.673], [9.29, 6.03, 7.594], [9.034, 8.709, 5.885], [0.013, 8.662, 5.235], [8.076, 6.075, 6.512], [2.578, 8.879, 5.575], [1.52, 6.485, 5.486], [8.101, 0.973, 5.988], [6.291, 9.987, 12.297], [2.173, 7.33, 11.725], [9.682, 7.692, 11.324], [3.126, 8.096, 12.713], [3.565, 8.89, 8.004], [4.25, 2.17, 6.092], [3.99, 0.778, 12.522], [8.248, 1.011, 11.983], [6.829, 5.324, 23.523], [9.902, 0.998, 18.494], [4.117, 5.561, 23.623], [5.723, 2.146, 16.045], [2.265, 1.138, 20.124], [4.073, 3.337, 15.352], [8.09, 9.807, 16.29], [4.233, 1.658, 23.662], [8.141, 0.209, 23.665], [2.134, 2.483, 17.921], [5.415, 5.983, 14.542], [9.412, 5.984, 19.834], [6.148, 4.251, 16.822], [6.898, 7.251, 22.836], [1.335, 3.517, 22.054], [5.195, 7.274, 24.056], [10.414, 3.441, 23.642], [2.023, 9.86, 17.879], [4.476, 9.539, 18.392], [2.205, 2.524, 15.936], [0.827, 6.732, 20.292], [3.342, 0.747, 18.519], [8.334, 1.019, 21.243], [0.937, 7.011, 17.621], [9.491, 9.031, 23.458], [3.286, 9.344, 21.462], [4.645, 8.42, 19.967], [9.438, 8.103, 19.238], [9.046, 9.979, 19.931], [7.957, 8.009, 24.229], [8.244, 6.134, 21.692], [9.107, 5.061, 23.217], [5.624, 1.908, 22.229], [0.673, 2.426, 19.307], [2.647, 2.067, 22.581], [4.827, 5.348, 21.808], [10.357, 4.989, 21.628], [2.263, 4.973, 23.06], [2.912, 10.45, 23.822], [8.416, 8.964, 21.748], [6.319, 3.829, 22.075], [4.244, 5.201, 18.158], [5.951, 7.02, 19.564], [2.969, 7.492, 19.438], [10.19, 6.721, 23.702], [4.106, 8.888, 23.292], [9.296, 1.057, 16.565], [4.314, 5.195, 16.109], [4.564, 3.608, 24.137], [5.425, 10.468, 23.783], [7.952, 3.248, 23.121], [5.966, 10.51, 20.175], [6.752, 3.982, 20.191], [1.181, 8.453, 19.032], [8.14, 5.606, 18.253], [9.318, 1.753, 22.999], [1.674, 8.862, 15.249], [0.139, 0.303, 23.61], [10.352, 4.293, 18.947], [6.216, 5.215, 18.764], [6.761, 0.068, 22.157], [1.304, 6.669, 15.743], [10.161, 5.779, 15.409], [2.81, 7.301, 23.518], [1.62, 0.171, 22.089], [7.826, 2.327, 16.223], [1.226, 6.778, 22.311], [5.731, 8.722, 21.889], [0.445, 9.916, 20.342], [0.188, 1.939, 21.387], [0.768, 8.747, 22.425], [2.003, 3.832, 20.252], [7.48, 0.478, 18.661], [5.509, 1.542, 18.613], [6.313, 8.416, 16.431], [8.641, 8.849, 11.816], [4.003, 9.15, 16.146], [10.422, 10.204, 15.451], [5.903, 1.538, 14.165], [6.001, 0.076, 16.388], [3.809, 1.225, 16.568], [6.832, 9.564, 16.372], [2.176, 4.782, 16.284], [6.559, 6.146, 12.683], [1.934, 0.557, 14.992], [3.422, 7.022, 16.008], [6.516, 5.695, 13.866], [8.588, 4.541, 16.223], [7.448, 5.036, 14.412], [2.165, 5.376, 18.721], [1.163, 10.053, 15.219], [6.331, 0.705, 19.117], [0.121, 2.499, 16.079], [5.188, 7.927, 12.487]]}, "notes_on_the_results": {"known_limit": "Where our DFT code holds a lanthanide's 4f shell in the core, it uses pslibrary's PAW files with an added f projector. That projector was set by agreement with VASP, so a repeat in VASP isn't wholly independent. "}, "run_times": ["melt and quench of 2 cells with the learned potential PET-MAD, 64 runs (166 atoms): 3,417 to 6,874 s each on 4 vCPUs (AMD EPYC, Intel Xeon).", "r²SCAN relaxation in our DFT code, 124 runs (166 atoms): 164 to 922 s each on 16 vCPUs (AMD EPYC, Intel Xeon).", "HSE06 single point in our DFT code, 4 runs (166 atoms): 474 to 797 s each on 16 vCPUs (AMD EPYC, Intel Xeon)."]}